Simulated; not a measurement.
{"formula": "Cu2CdSiS4", "space_group": "Pmn2_1", "property": "point defect", "of": {"defect": "Cd vacancy"}, "method": {"name": "HSE06 supercell at one k-point, with the atoms held where r²SCAN left them after a search in PBEsol, and corrected for its size", "program": "VASP 6.6.1, with our DFT code for the band gap and the permittivities, and pydefect 0.10.1 for the correction", "known_error": "This sort of defect wasn't checked systematically, but donors' levels deeper than 0.1 eV were 0.3 eV from measured ones on average, and anion vacancies' 0.5 eV."}, "notes": ["Charges from +2 to −2 were calculated, in a supercell of 64 atoms whose images lie 11.8 Å apart. There, at one mean-value k-point, away from Γ, VASP relaxed 27 defect structures with PBEsol, and then, with r²SCAN, the best at each charge that the defect held. A relaxation stops, often at its first step in the second functional, once it is predicted to gain under 4 meV more in the first or 8 meV in the second, and that gain is counted. One that runs out of steps may have up to 50 meV left. The size correction (after Kumagai and Oba) uses a static permittivity of 8.5 to 9.7 by axis.", "At a charge of 0 or above, the vacancy's holes can bond the anions around it in many ways. So further starting structures brought those anions together, or moved one towards the empty site. The most promising new structures, if any, were also relaxed in r²SCAN, and count where it finds them clearly lower. A still lower one isn't ruled out.", "Each charge's spin was chosen at a k-point that splits degenerate levels, and in PBEsol unless another came close there, so a higher one may be the true one.", "The remaining notes are on the crystal's structure and ground state.", "r²SCAN puts Cu's and Ag's filled d levels too high, so such a compound's gap is typically 0.6 to 1.1 eV too narrow, and can close."], "caution": "Some of these results are doubtful; see the notes after them.", "values": {"host_band_gap_eV": 2.33, "stable_charges": [0, -1, -2], "further_charges_may_be_stable": true, "transition_levels": [{"charges": "0/-1", "above_valence_band_eV": null, "below_conduction_band_eV": null}, {"charges": "-1/-2", "above_valence_band_eV": null, "below_conduction_band_eV": null}]}, "structure": {"cell": {"a": 7.611, "b": 6.44, "c": 6.239}, "sites": [["Cu", "4b", 0.2484, 0.1752, 0], ["Cd", "2a", 0, 0.3468, 0.4969], ["Si", "2a", 0, 0.6809, 0.9934], ["S", "2a", 0, 0.359, 0.9042], ["S", "2a", 0, 0.7086, 0.3361], ["S", "4b", 0.2238, 0.8405, 0.8653]], "relaxed_in": "r²SCAN", "starting_structure": "a calculated one from the Materials Project"}, "ground_state": {"method": "r²SCAN", "program": "our DFT code", "energy_above_hull_meV_per_atom": 0, "magnetic_order": "none"}, "notes_on_the_results": {"notes": ["VASP then ran HSE06 on four of the defect's structures and on the perfect cell, with the atoms held. Those are the states that were stable in r²SCAN or might become so, and the hybrid hasn't tested any other charge. The valence-band top is the perfect cell's highest level, moved by r²SCAN's step from its k-point to the true top, and the gap of 2.3 eV is HSE06's by our DFT code.", "A carrier is widely spread in the hybrid. In so small a cell its exchange with itself and the size correction then make its level too deep, so that isn't settled. In our tests such acceptors came out 0.15 to 0.35 eV deeper than measured.", "As the Fermi level rises through the gap, the defect's charge goes from 0 to −1, then −2. (0/−1) isn't settled, and came out 0.29 eV above the valence-band top and 2.05 eV below the conduction-band bottom. (−1/−2) isn't settled, and came out 0.56 eV above the valence-band top and 1.77 eV below the conduction-band bottom. No positive state was found to be stable in the gap.", "Counting from the valence-band top, the study from r²SCAN's energies, in the same gap, has (0/−1) not settled; (−1/−2) at 0.40 eV.", "At a charge of −2, its 4 nearest S (at first 2.55 Å away) move about 0.15 Å inwards. At a charge of −1, with one unpaired electron, its 4 nearest S (at first 2.55 Å away) move about 0.15 Å inwards. At a charge of 0, with two unpaired electrons, its 4 nearest S (at first 2.55 Å away) move about 0.1 Å inwards.", "At a charge of 0 and −1 a carrier has a wide orbital, which in so small a cell gains up to 0.11 eV too much by exchange with itself, so it may be bound that much less.", "The study in r²SCAN has these doubts, which the hybrid hasn't tested. With the Fermi level at the conduction-band bottom, Cu on Cd's site and a distant vacancy of Cu together cost 0.7 eV less, so there this vacancy may turn into such a pair."]}, "run_times": {"this_property": ["Our DFT code, r²SCAN single point (16 atoms, 36 k-points): 34 s on 4 vCPUs (Intel Xeon).", "Our DFT code, HSE06 single point with band energies (16 atoms, 54 k-points, bands at 1 k-point): 2.4 min on 16 vCPUs (Intel Xeon).", "Our DFT code, r²SCAN single point with band energies (16 atoms, 64 k-points, bands at 4 k-points): 17 s on 4 vCPUs (AMD EPYC).", "Our DFT code, r²SCAN DFPT Γ-point phonons, permittivity and Born charges with their ground state (16 atoms, 72 k-points, further k-points of its own for the field's response): 86 s on 16 vCPUs (AMD EPYC).", "pydefect, finite-size charge corrections, 22 runs: 2 to 3 s each on 4 vCPUs, summing to 50 s.", "Its runs, timed or not, include those on the perfect crystal, and the semilocal search for the defect's structures."]}}